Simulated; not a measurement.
{"formula": "Ce3Pt3Bi4", "space_group": "I-43d", "property": "relaxed structure and formation energy", "method": {"name": "r²SCAN+rVV10", "program": "dft", "known_error": "On compounds with a large volume per atom in our tests, it missed measured formation enthalpies by 0.06 eV per atom and volumes by 1.7% on average. Its competing phases and elements may have used any of our builds. Put on one zero, their energies agreed within 0.13 meV per atom in nine of ten, but about one magnetic run in fifty ended in another state."}, "notes": ["A learned potential took the relaxation's first steps, and DFT finished it. No distortion of lower symmetry was looked for, except any that an order of spins or orbitals brings, so the crystal may be unstable against one.", "The values with spin–orbit coupling rest on a further run, with no atom moved and the spins started along c. All the others leave it out. In our tests on four compounds of Pb, formation energies lay 0.12 eV per atom below measured enthalpies on average without the coupling, and 0.03 below with it.", "The hull is built from a list of measured and predicted phases of these elements, in the same method. Most of those were relaxed by a learned potential and then loosely by DFT, which in a few left the potential's cell as it was.", "In our tests the cohesive energies of 22 transition metals missed by 0.4 eV per atom on average, and a compound carries its elements' errors in proportion.", "Without spin–orbit coupling, which lowers free atoms of Tl, Pb, Bi and Po, the cohesive energy is too high.", "The states at the Fermi level are averaged over about 0.1 eV.", "The formation energy is relative to fcc Ce, fcc Pt and rhombohedral Bi.", "Our list of phases has no other structure of this formula, so none was compared.", "r²SCAN leaves the 4f electron of trivalent Ce at the Fermi level, which can make an insulator a metal. A partly filled 4f shell has several states in r²SCAN, and a calculation can end in one that is up to 0.1 eV per atom above the lowest.", "The moment on Ce is the spin alone, without the orbital moment, which opposes the spin and is usually larger."], "caution": "Some of these results are doubtful; see the notes after them.", "values": {"formation_energy_eV_per_atom": -0.96, "energy_above_hull_meV_per_atom": 9, "cohesive_energy_eV_per_atom": 5.12, "band_gap_eV": 0.0, "states_at_fermi_level_per_eV_per_atom": 1.01, "unenhanced_sommerfeld_coefficient_mJ_per_K2_per_mol_of_atoms": 2.39, "density_g_per_cm3": 12.13, "volume_Å3_per_atom": 25.21, "magnetic_order": "antiferromagnetic", "kind_of_order_is_decided_in_this_method": false, "net_moment_μB_per_formula_unit": 0.0, "formation_energy_with_spin_orbit_eV_per_atom": -0.923, "band_gap_with_spin_orbit_eV": 0.0, "states_at_fermi_level_with_spin_orbit_per_eV_per_atom": 1.03, "dimensions_of_bonding": 3, "is_polar": false, "nearest_neighbours_Å": {"Pt–Bi": 2.82, "Ce–Pt": 3.07}, "neighbours": {"Ce": "4 Pt at 3.07 Å and 8 Bi (4 at 3.44 and 4 at 3.51 Å)", "Pt": "4 Bi at 2.82 Å and 4 Ce at 3.07 Å", "Bi": "3 Pt at 2.82 Å and 6 Ce (3 at 3.44 and 3 at 3.51 Å)"}, "shortest_distances_of_other_pairs_Å": {"Bi–Bi": 3.71}, "lowest_mixture_of_other_formulas": [{"formula": "CePtBi", "space_group": "F-43m", "share_of_atoms": 0.9, "formation_energy_eV_per_atom": -1.076, "structure_is_from": "the Materials Project"}, {"formula": "Bi", "share_of_atoms": 0.1}], "energy_above_that_mixture_meV_per_atom": 9}, "measured": ["The measured band gap is about 0.01 eV, a Kondo gap, at an unstated temperature, taken here to be of the form with space group I-43d (quoted by Campbell et al., arXiv:1907.09017, 2019).", "A measured gap includes the effects of vibrations and of spin–orbit coupling, which usually narrow it, and an optical one is lower again by the exciton's binding. Where the gap is indirect, a value that isn't said to be direct or indirect may be the lowest direct gap.", "Measured: Sommerfeld coefficient 0.9 mJ/(K²·mol of atoms) (single crystal, small-gap semiconductor, from extrinsic carriers, specific heat).", "Measured: band gap 0.01 eV (single crystal, transport gap, twice the activation energy, fitted above about 50 K, resistivity and Hall effect).", "Measured: band gap 0.01 eV (single crystal, approximate, twice the activation energy, above about 50 K, activated resistivity)."], "structure": {"cell": {"a": 10.028}, "sites": [["Ce", "12a", 0.375, 0, 0.25], ["Pt", "12b", 0.875, 0, 0.25], ["Bi", "16c", 0.0865, 0.0865, 0.0865]], "relaxed_in": "r²SCAN+rVV10", "before_relaxation": {"source": "a calculated one from the Materials Project", "space_group": "I-43d", "cell": {"a": 10.061}, "sites": [["Ce", "12a", 0.375, 0, 0.25], ["Pt", "12b", 0.875, 0, 0.25], ["Bi", "16c", 0.0893, 0.0893, 0.0893]]}}, "notes_on_the_results": {"notes": ["The relaxed crystal is itself among the listed phases, one from the Materials Project, and the Materials Project or the COD lists a sample in its space group.", "The magnetic order is undecided, since the lowest states are too close to rank with confidence. Only some starts reach its moments, and DFT often gives such a metal moments that the real one lacks, so this one's may not be real.", "In its magnetic order, a distortion shifts atoms by up to 0.01 Å, which is averaged out in the structure that is given."]}, "run_times": {"relaxation_and_ground_state": ["r²SCAN+rVV10 single point, 9 runs (20 atoms): from 68 s (3×3×3 k-mesh, light settings) to 6.2 min (3×3×3 k-mesh, spin-polarised, light settings) on 4 vCPUs (AMD EPYC), summing to 30 min.", "r²SCAN+rVV10 single point, 6 runs (spin-polarised): from 47 s (20 atoms, 3×3×3 k-mesh, light settings) to 12 min (40 atoms, 16 k-points, light settings) on 16 vCPUs (AMD EPYC), summing to 32 min.", "r²SCAN+rVV10 single point (40 atoms, 16 k-points, spin-polarised, light settings): 15 min on 32 vCPUs (AMD EPYC).", "r²SCAN+rVV10 relaxation, 5 runs (20 atoms, 5×5×5 k-mesh, spin-polarised): from 5.3 min (6 steps) to 32 min (5 steps) on 16 vCPUs (AMD EPYC), summing to 94 min.", "r²SCAN+rVV10 relaxation (40 atoms, 48 k-points, spin-polarised, 5 steps): 2.5 h on 32 vCPUs (AMD EPYC).", "r²SCAN+rVV10 relaxation, with its SCF unconverged (40 atoms, 48 k-points, spin-polarised): 83 min on 16 vCPUs (AMD EPYC).", "r²SCAN+rVV10 single point, 3 runs (spin-polarised): from 2.6 min (20 atoms, 6×6×6 k-mesh) to 7.8 min (40 atoms, 108 k-points) on 16 vCPUs (AMD EPYC), summing to 13 min.", "r²SCAN+rVV10 single point, 3 runs (20 atoms): from 23 s (3×3×3 k-mesh, light settings) to 42 s (128 k-points) on 4 vCPUs (AMD EPYC), summing to 95 s.", "r²SCAN+rVV10 relaxation (20 atoms, 32 k-points, 4 steps): 13 s on 16 vCPUs (AMD EPYC).", "r²SCAN+rVV10 single point with band energies (20 atoms, 6×6×6 k-mesh, bands at 150 k-points, spin-polarised): 4.1 min on 16 vCPUs (AMD EPYC).", "r²SCAN+rVV10 single point with density of states (20 atoms, 32 k-points, 256-point k-mesh for the density of states, spin-polarised): 1.8 min on 16 vCPUs (AMD EPYC).", "r²SCAN+rVV10+SOC single point with density of states (20 atoms, 32 k-points, 256-point k-mesh for the density of states): 3.0 min on 16 vCPUs (AMD EPYC).", "Together these used 152 vCPU-hours."]}}